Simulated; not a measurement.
{"formula": "In2S5", "space_group": "C2/c", "property": "refractive index and optical absorption", "method": {"name": "r²SCAN+rVV10 by independent particles, moved to HSE06's gap, without excitons, local fields, phonons or spin–orbit coupling", "program": "dft", "known_error": "In our tests on 54 crystals with direct gaps over 1.2 eV, it missed the refractive index measured below the gap by 3% on average, while Abbe numbers were about a quarter too high, and absorption near the edge was often only half the measured."}, "notes": ["Local fields would lower the index and the absorption most for light polarised perpendicular to its layers. In our tests on four layered semiconductors, that index less the one within the layers was 0.2 to 0.6 too high, so a large birefringence may be half the real one, and a small one many times too small or of the wrong sign.", "The onsets share the error of HSE06's gap. In our tests on 150 semiconductors to which it gave 1 to 4 eV, HSE06 missed the measured gap by 0.3 eV on average, and was up to about 1 eV too narrow in ionic ones.", "The remaining notes are on the crystal's structure and ground state.", "The gap in r²SCAN+rVV10 is typically 20 to 30% too narrow, by our tests."], "caution": "Some of these results are doubtful; see the notes after them.", "structure": {"cell": {"a": 14.901, "b": 3.989, "c": 34.318, "beta": 100.05}, "sites": [["In", "8f", 0.0272, 0.2107, 0.4505], ["In", "8f", 0.1186, 0.2932, 0.6203], ["In", "8f", 0.2029, 0.1701, 0.7868], ["S", "4e", 0, 0.4041, 0.25], ["S", "8f", 0.022, 0.2026, 0.126], ["S", "8f", 0.0501, 0.2973, 0.798], ["S", "8f", 0.0713, 0.2962, 0.5413], ["S", "8f", 0.189, -0.0605, 0.9629], ["S", "8f", 0.199, 0.2315, 0.9148], ["S", "8f", 0.1913, 0.1743, 0.7083], ["S", "8f", 0.2171, -0.0791, 0.8676]], "relaxed_in": "r²SCAN+rVV10", "starting_structure": "a guess, made by putting other elements into another crystal's structure, and relaxing or resizing it with learned potentials"}, "values": {"refractive_index_at_long_wavelengths": 2.57, "electronic_permittivity": 6.59, "refractive_index_at_589_nm": 2.84, "refractive_index_at_589_nm_by_polarisation": {"along b": 2.66, "at 49° from a": 2.84, "at 39° from c": 3.01}, "birefringence_at_long_wavelengths": 0.208, "birefringence_at_589_nm": 0.352, "abbe_number": null, "onset_of_direct_absorption_at_1_per_μm_eV": 2.0, "onset_above_band_gap_eV": 0.08, "onset_of_direct_absorption_at_10_per_μm_eV": 3.02, "direct_absorption_at_589_nm_per_μm": 1.5, "efficiency_of_an_ideal_solar_cell_0.5_μm_thick_by_direct_absorption_percent": 21.0}, "ground_state": {"method": "r²SCAN+rVV10", "program": "dft", "energy_above_hull_meV_per_atom": 81, "magnetic_order": "none"}, "notes_on_the_results": {"notes": ["Every transition is moved up by 0.52 eV, which makes the least direct gap 1.92 eV, as in HSE06. That is also its band gap.", "The transition across r²SCAN+rVV10's least direct gap, at Γ, is weak: its Kane energy 2|p|²/m is 0.94 eV, as a mean over polarisations. The first transition at that point whose mean Kane energy is 1 eV or more lies 1.31 eV higher.", "Some polarisation reaches 1 per μm at 1.93 eV, and at 2.55 eV all of them do, a spread of 0.62 eV. The first polarisation lies at 12° from a and the last along b, 90° apart.", "Up to 9 eV, the mean ε₂, smoothed by 0.1 eV, has a peak of 9.4 at 5.5 eV.", "Light of 589 nm lies above the direct gap, so the index there is the real part of a complex one, which we haven't tested and which can change fast with the wavelength. The mean index rises by 0.1684 from 656 to 486 nm, for an Abbe number of 10.9, which doesn't count, since the crystal absorbs at or near those wavelengths.", "Sunlight (AM1.5G) offers 16.5 mA/cm² above the band gap of 1.92 eV, of which a film 500 nm thick on a mirror, with no reflection at its front, absorbs 14.1. With only the radiative loss of a perfect absorber with that gap, a film's efficiency would be 21.0%.", "The remaining notes are on the crystal's structure and ground state.", "The crystal's relaxation moved far from the starting structure.", "Another structure of this formula, one built by analogy with a form of In₂Te₅, in space group Cc, lies 8 meV per atom below the crystal."]}, "run_times": {"this_property": ["HSE06 single point with band energies (42 atoms, 12 k-points, bands at 2 k-points): 49 s on 32 vCPUs (AMD EPYC).", "r²SCAN+rVV10 single point with independent-particle optics (42 atoms, 27 k-points, 352 bands, k·p interpolation between the k-points): 68 s on 16 vCPUs (AMD EPYC).", "r²SCAN+rVV10 single point with independent-particle optics (42 atoms, 27 k-points, 1 k-point for the optics, 61 empty bands): 48 s on 16 vCPUs (Intel Xeon).", "Together these used 57 vCPU-minutes."]}}